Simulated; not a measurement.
{"step": "Al(acac)* → Al* + acac*", "abbreviations": {"acac": "acetylacetonate, C5H7O2"}, "face": "Ru(0001)", "about": "Part of a network of reactions for the thermal atomic layer deposition of Ru on itself. The slab was cut from the crystal at rev-vdW-DF2's lattice (a = 2.711, c = 4.276 Å), and is 6.4 Å thick, with its lowest 50% of atoms held. In rev-vdW-DF2's tests of this slab with Cl, CO and an adatom, a finer k-mesh than the energies' moved an energy of adsorption by up to 0.01 eV (0.5%), a wider cell (where the site was the same) by 0.01 eV (0.6%), and more held layers by 0.07 eV (3.3%), where the percentages are of those energies' mean size.", "method": "Plane-wave PAW DFT in our DFT code. rev-vdW-DF2 made the structures and vibrations, from starts that learned potentials proposed, and r²SCAN+rVV10, optB88-vdW and RPBE are single points on those structures. optB88-vdW is close kin to rev-vdW-DF2, so their agreement shows little, and RPBE has no dispersion, so it binds large fragments too weakly. A star marks what is adsorbed. Each fragment is alone in its cell on a clean face, where a film that grows is crowded and rough. Energies are electronic, with no zero-point energy unless they say so. The slab is Ru64, with its lowest 32 atoms held, in a cell of 1.02 nm² by 25 Å, with a dipole correction. Its k-mesh is 2×2 shifted for structures and 3×3 shifted for energies, which are extrapolated from a Gaussian smearing of 0.2 eV. Each energy had a search for lower electronic states. rev-vdW-DF2's also tested for a magnet, and the other methods have spin only where it found one. Wavenumbers are with the slab held still, so by the reduced mass the stretch of a bond to one of its atoms is too low, by up to about half where that atom is much the lighter. Reactants and products are each at their lowest found, and apart, from runs that aren't among those timed here. Atoms count as bonded within 1.22 times the sum of their covalent radii plus 0.1 Å, and hollows of different stacking aren't told apart.", "search": "The learned potential PET-MAD began 32 scans, and refined the lowest, which it also tried at 24 other places. Another learned potential climbed from 32 copies of the lowest tops. DFT tried 3 of the lowest paths, and a lower one may exist. Moves between sites and conformers are taken to be faster than the step. One calculator jumped between all these structures, which is the likely cause of any warning on its trajectory's energy.", "known_errors": ["Against 15 barriers of small molecules on Ru, Rh, Ir and NiAl, derived from measurements (three are those of functionals that match molecular beams, one of them RPBE), the mean absolute error was 0.41 eV (46% of the mean size) in rev-vdW-DF2, 0.50 (55%) in r²SCAN+rVV10, 0.35 (39%) in optB88-vdW and 0.16 (18%) in RPBE. On average rev-vdW-DF2 put the 7 from the gas 0.56 eV (77%) too low, the 5 splittings on the surface 0.29 eV (31%) too low and the 3 recombinations 0.28 eV (22%) too high. In rev-vdW-DF2, 29 differences between them of over 0.2 eV (0.87 on average) were 58% off, and 86% had the right sign. So rev-vdW-DF2 missed our pass mark (0.2 eV and 25%, with differences under 50% off and 85% right in sign). RPBE met it. Trends between faces are barely tested. No measured case had a halogen, a precursor or a large ligand, or was on Mo or a silicide.", "In all 26 whole reactions that were checked against tabulated enthalpies (of metal halides, carbonyls and RuO₄), all four methods put the way from the gaseous precursor to the film too far uphill, by a mean 1.6 to 1.9 eV a molecule (47% to 57% of the mean size). Their spread doesn't show this error, and how it's shared among the steps is unknown.", "A random 162 steps were searched again on PET-MAD alone, about three times as hard and from another seed. In rev-vdW-DF2 its top was over 0.1 eV lower (about 14% of a typical barrier) in 24, and that much higher in 11. Only 10 of the lower ones were converged saddles that lead to the products, and those were at most 0.5 eV lower.", "As a test of the program alone, VASP made r²SCAN+rVV10 single points on the same structures for 1099 steps of smaller fragments without spin. Its barriers differed from our DFT code's by a mean 0.004 eV (0.6% of their mean size), and by at most 0.03."], "outcome": "The top is a saddle that was converged on DFT's forces, with a negative curvature along its mode. DFT relaxations from its two sides gave the structures before and after it. Those could stop at 0.05 eV/Å, so either may be a shelf and no true minimum. It's the highest point of a path of several stages, not all of which DFT followed.", "top_above_the_reactants_eV": {"rev-vdW-DF2": 1.19, "r²SCAN+rVV10": 1.36, "optB88-vdW": 1.24, "RPBE": 1.24, "range": "0.17 eV, 14% of their mean size (0.17 eV without RPBE)"}, "reaction_energy_eV": {"rev-vdW-DF2": 0.89, "r²SCAN+rVV10": 0.97, "optB88-vdW": 0.96, "RPBE": 0.89, "range": "0.08 eV, 9% of their mean size (0.08 eV without RPBE)", "signs": "agree"}, "rates": {"about": "By transition-state theory, at kT/h over the highest in free energy of the top and the two sides, with no tunnelling, diffusion or count of equivalent paths. Where two fragments meet, a constant is per site, and is to be multiplied by both coverages. The adsorbate's atoms vibrate harmonically on a rigid slab, with imaginary modes and those under 50 cm⁻¹ raised to that, which understates the entropy of what is loosely bound.", "°C": [200, 300, 400], "forward": {"rev-vdW-DF2_zero_point_change_to_the_top_eV": -0.03, "rev-vdW-DF2_prefactor_over_the_top_at_300_°C_per_s": "7.4e+12", "log10_rate_constant_per_s": {"rev-vdW-DF2": [0.4, 2.7, 4.2], "r²SCAN+rVV10": [-1.3, 1.2, 3.0], "optB88-vdW": [-0.1, 2.2, 3.8], "RPBE": [-0.1, 2.2, 3.8], "range": [1.7, 1.5, 1.2], "range_without_RPBE": [1.7, 1.5, 1.2]}}, "backward": {"rev-vdW-DF2_zero_point_change_to_the_top_eV": -0.01, "rev-vdW-DF2_prefactor_over_the_top_at_300_°C_per_s": "3.5e+12", "log10_rate_constant_per_s": {"rev-vdW-DF2": [9.5, 10.0, 10.4], "r²SCAN+rVV10": [8.5, 9.2, 9.7], "optB88-vdW": [9.6, 10.2, 10.5], "RPBE": [8.9, 9.6, 10.0], "range": [1.1, 1.0, 0.8], "range_without_RPBE": [1.1, 1.0, 0.8]}}}, "in_rev-vdW-DF2": {"apart": {"Al(acac)*": "Al to 3 Ru; C to 1 Ru (×3); O to 1 Ru (×2)", "Al*": "Al to 3 Ru", "acac*": "C to 1 Ru (×2); O to 2 Ru (×2); C to 2 Ru"}, "along_the_path": {"before": {"eV_against_the_top_on_the_structures_mesh": -0.33, "parting_Al1–O7_Å": 1.82, "bonded": "Al to 3 Ru; C to 1 Ru (×3); O to 1 Ru; O to 2 Ru"}, "top": {"eV_against_the_top_on_the_structures_mesh": 0.0, "parting_Al1–O7_Å": 2.92, "bonded": "Al to 4 Ru; C to 1 Ru (×2); O to 2 Ru (×2); C to 2 Ru"}, "after": {"eV_against_the_top_on_the_structures_mesh": -0.07, "parting_Al1–O7_Å": 3.62, "bonded": "Al to 3 Ru; C to 1 Ru (×2); O to 2 Ru (×2); C to 2 Ru"}}, "at_the_top": {"bonds_to_the_slab_Å": {"Al1–Ru(s)": [2.43, 2.44, 3.04, 3.04], "C6–Ru(s)": [2.15], "O7–Ru(s)": [2.17, 2.18], "C8–Ru(s)": [2.48, 2.51], "C10–Ru(s)": [2.16], "O15–Ru(s)": [2.15, 2.15]}, "own_bonds_Å": {"C2–C6": 1.51, "C6–O7": 1.4, "C6–C8": 1.46, "C8–C10": 1.46, "C10–C11": 1.51, "C10–O15": 1.39}, "bader_charge_e": -0.15, "bader_charges_e": {"Al1": 0.97, "C2": 0.03, "C6": 0.4, "O7": -1.0, "C8": -0.13, "C10": 0.4, "C11": 0.03, "O15": -0.97}, "work_function_eV": {"clean": 5.3, "with_it": 4.31}, "d_band_centre_of_the_bonded_atoms_when_clean_eV": -1.46, "largest_move_of_a_slab_atom_Å": 0.14, "wavenumbers_cm-1": "62i 96 134 140 171 194 211 228 237 248 266 279 316 350 374 401 471 488 560 637 786 794 856 919 976 998 1005 1054 1135 1191 1221 1341 1344 1375 1402 1405 1423 1424 2896 2904 2958 2959 3016 3019 3052", "structure_Å": "Al1 0.00 0.00 1.97; C2 3.67 -2.54 3.03; H3 4.61 -3.11 3.12; H4 3.19 -2.48 4.02; H5 3.92 -1.52 2.70; C6 2.73 -3.20 2.05; O7 1.59 -2.44 1.79; C8 2.58 -4.65 2.13; H9 3.41 -5.15 2.62; C10 1.37 -5.46 2.04; C11 1.21 -6.60 3.02; H12 0.90 -6.20 4.00; H13 2.16 -7.14 3.14; H14 0.44 -7.30 2.67; O15 0.16 -4.83 1.74; Ru(s) -0.76 -1.22 0.00; Ru(s) -2.01 1.17 0.01; Ru(s) 2.03 -1.21 0.05; Ru(s) 0.72 1.26 0.02; Ru(s) 3.45 -3.54 0.05; Ru(s) 0.64 -3.49 0.12; Ru(s) 2.09 -5.91 0.05; Ru(s) -0.67 -5.85 0.04"}}, "run_times": ["a search for a fragment's poses with the learned potential PET-MAD (79 atoms): 603 s on 16 vCPUs (AMD EPYC).", "a search for a step's saddles with the learned potential PET-MAD (79 atoms): 1,336 s on 16 vCPUs (AMD EPYC).", "rev-vdW-DF2 search for a saddle and its ends in our DFT code, with the learned potential PET-MAD choosing the steps, 2 runs (79 atoms): 401 to 1,036 s each on 16 vCPUs (AMD EPYC, Intel Xeon).", "rev-vdW-DF2 relaxation of a slab in our DFT code (64 atoms): 29 s on 16 vCPUs (AMD EPYC).", "rev-vdW-DF2 single point on a slab in our DFT code, with a search for lower electronic states, 3 runs (64 to 79 atoms): 18 to 319 s each on 16 vCPUs (AMD EPYC).", "r²SCAN+rVV10 single point on a slab in our DFT code, with a search for lower electronic states, 2 runs (64 to 79 atoms): 115 to 2,132 s each on 16 vCPUs (AMD EPYC, Intel Xeon).", "optB88-vdW single point on a slab in our DFT code, with a search for lower electronic states, 2 runs (64 to 79 atoms): 35 to 53 s each on 16 vCPUs (AMD EPYC).", "RPBE single point on a slab in our DFT code, with a search for lower electronic states, 2 runs (64 to 79 atoms): 31 to 96 s each on 16 vCPUs (AMD EPYC, Intel Xeon).", "searches for saddles and their ends with a learned potential, and not DFT (79 atoms): 7 s on one shared H100.", "rev-vdW-DF2 force constants of an adsorbate by finite differences in our DFT code, 3 runs (79 atoms): 437 to 1,417 s each on 16 vCPUs (AMD EPYC, Intel Xeon)."]}